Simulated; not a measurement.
{"formula": "BeSnSb2", "space_group": "I-42d", "property": "Raman spectrum", "method": {"name": "harmonic modes at Γ, from force constants by displacements in r²SCAN+rVV10, and Born charges and Raman tensors by perturbation theory in r²SCAN, with Placzek's formula for a powder's areas at 532 nm and 300 K, off resonance", "program": "The DFT code, with our own scripts for the modes, their symmetries and their areas", "known_error": "In our tests on 40 insulators, half of 110 measured Raman lines were met within 1.4%, and nine in ten within 7%."}, "notes": ["Strongest means of largest area. Widths aren't calculated, and a narrow line may stand taller.", "Only a few kinds of bond are examined in naming a mode's motion, so it may also stretch others.", "Polar modes are given at their transverse frequencies, with only the Raman area that is scattered within about 15 cm⁻¹ of those. Their longitudinal and oblique waves scatter at other frequencies, and are left out of the lines, the total and the shares.", "The values leave out spin–orbit coupling.", "The remaining notes are on the crystal's structure and ground state.", "With spin–orbit coupling a gap in r²SCAN+rVV10 is usually too narrow, so it needn't be nearer the real one than the gap without."], "caution": "Some of these results are doubtful; see the notes after them.", "values": {"lines_allowed_by_symmetry": 13, "strongest_line_cm-1": null, "strongest_line_percent_of_area": null, "strongest_line_efficiency_1e-9_per_cm_per_sr": null, "total_efficiency_1e-9_per_cm_per_sr": null, "lines": [{"frequency_cm-1": 58, "symmetry": "E", "area_percent_of_strongest": null, "kinetic_energy_and_motion": "Sb 58%, Sn 41%"}, {"frequency_cm-1": 87, "symmetry": "B1", "area_percent_of_strongest": null, "kinetic_energy_and_motion": "Sb 53%, Sn 45%"}, {"frequency_cm-1": 92, "symmetry": "B2", "area_percent_of_strongest": null, "kinetic_energy_and_motion": "Sb 71%, Sn 24%"}, {"frequency_cm-1": 96, "symmetry": "E", "area_percent_of_strongest": null, "kinetic_energy_and_motion": "Sb 87%"}, {"frequency_cm-1": 136, "symmetry": "A1", "area_percent_of_strongest": null, "kinetic_energy_and_motion": "Sb 100%"}, {"frequency_cm-1": 181, "symmetry": "B1", "area_percent_of_strongest": null, "kinetic_energy_and_motion": "Sn 54%, Sb 46%"}, {"frequency_cm-1": 182, "symmetry": "E", "area_percent_of_strongest": null, "kinetic_energy_and_motion": "Sn 60%, Sb 39%"}, {"frequency_cm-1": 184, "symmetry": "B2", "area_percent_of_strongest": null, "kinetic_energy_and_motion": "Sb 56%, Sn 44%"}, {"frequency_cm-1": 188, "symmetry": "E", "area_percent_of_strongest": null, "kinetic_energy_and_motion": "Sn 58%, Sb 42%"}, {"frequency_cm-1": 425, "symmetry": "E", "area_percent_of_strongest": null, "kinetic_energy_and_motion": "Be 98%; stretches Be–Sb"}, {"frequency_cm-1": 457, "symmetry": "E", "area_percent_of_strongest": null, "kinetic_energy_and_motion": "Be 94%; stretches Be–Sb"}, {"frequency_cm-1": 488, "symmetry": "B1", "area_percent_of_strongest": null, "kinetic_energy_and_motion": "Be 98%; stretches Be–Sb"}, {"frequency_cm-1": 492, "symmetry": "B2", "area_percent_of_strongest": null, "kinetic_energy_and_motion": "Be 93%; stretches Be–Sb"}], "optical_modes_by_where_symmetry_allows_them": {"Raman": "A1 + 3B1", "Raman and infrared": "3B2 + 6E", "neither Raman nor infrared": "2A2"}, "mean_electronic_permittivity": 13.98}, "structure": {"cell": {"a": 6.054, "c": 12.141}, "sites": [["Be", "4a", 0, 0, 0], ["Sn", "4b", 0, 0, 0.5], ["Sb", "8d", 0.1978, 0.25, 0.125]], "relaxed_in": "r²SCAN+rVV10", "starting_structure": "a calculated one, made by putting other elements into a structure from the Materials Project or the Crystallography Open Database and relaxing it with the learned potential PET-OMat"}, "ground_state": {"method": "r²SCAN+rVV10", "program": "dft", "energy_above_hull_meV_per_atom": 0, "magnetic_order": "none"}, "notes_on_the_results": {"notes": ["In r²SCAN+rVV10 the crystal has almost no gap, so any laser would be in resonance.", "In r²SCAN+rVV10 the least direct gap is only 0.45 eV, under our limit of 0.7 eV, below which a response of third order depends strongly on the gap, and may not be converged. So the lines' areas are unsettled, and nothing that rests on them counts as a value.", "By the unsettled areas, the line of largest area, at 136 cm⁻¹ and of symmetry A1, has an efficiency of 29435 × 10⁻⁹ per cm and steradian, and 29% of the area of all the transverse lines. Together, they have 101613 × 10⁻⁹ per cm and steradian.", "In the vibration at 136 cm⁻¹, with the largest move of an atom taken as 0.1 Å, the first-order changes of length include +0.05 Å for Be–Sb (2.46 Å long) and −0.06 Å for Sn–Sb (2.82 Å long).", "With a least direct gap of only 0.45 eV in r²SCAN+rVV10, the Raman strengths are rough, and in our test a gap of 1.2 eV gave ZnO the wrong strongest line. They grow fast as a gap narrows, so any error in the gap shows in them, and a laser of 2.33 eV that is near the real gap, or above it, gives other strengths, by resonance.", "A separate calculation of its harmonic spectrum, by frozen waves, found no imaginary mode at its own wavevectors.", "The remaining notes are on the crystal's structure and ground state.", "In r²SCAN+rVV10, a gap as narrow as this crystal's is often half the real one, or less."]}, "run_times": {"this_property": ["r²SCAN+rVV10 finite-difference Γ-point phonons with their ground state (8 atoms, 200 k-points): 5.0 min on 4 vCPUs (Intel Xeon Platinum 8259CL).", "r²SCAN DFPT permittivity and Born charges with their ground state (8 atoms, 200 k-points, further k-points of its own for the field's response): 6.0 min on 4 vCPUs (Intel Xeon Platinum 8375C).", "r²SCAN DFPT Raman tensors and χ⁽²⁾ with their ground state (8 atoms, 4×4×4 k-mesh, 9×9×9 k-mesh for the density and further k-points of its own for the field's response): 9.3 min on 16 vCPUs (AMD EPYC).", "Together these used 3.2 vCPU-hours."]}}